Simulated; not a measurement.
{"formula": "GaSb", "space_group": "F-43m", "property": "a dopant's or impurity's charge states, levels and formation energy", "of": {"defect": "Pt on Ga's site"}, "series": ["Guests on Ga's site in GaSb (F-43m)", "Pt on Ga's site in different crystals"], "results": {"r²SCAN+rVV10": {"method": {"name": "r²SCAN+rVV10 supercell at one k-point, searched from several starting structures in PBEsol, corrected for its size, and set against HSE06's band edges, with the energies of the states that are stable or nearly so from a larger supercell of 128 atoms at four k-points", "program": "VASP 6.6.1 for the supercells and the alignment of the band edges, and our DFT code for the host's permittivities, gap in HSE06 and competing phases, with our own scripts for the search, the relaxations and the size correction", "known_error": "As it's run here, against 33 measured levels of 4d and 5d metals on a site (21 in Si or Ge), this method was 0.18 eV off on average, or 14% of the gap (35% at worst), and mostly too high, where guessing mid-gap is 26% off. Any that it didn't find in the gap (5) count as at its edge. That passed our mark. The tests of the method as it's run here weren't blind: the calculation, and our rules for which values count, were refined after results on those cases had been seen, though nothing was fitted to them. Formation energies were checked only for 8 interstitial 3d metals in Si, and were 0.43 eV (16%) from measured ones on average, and mostly too low.", "formation_energies": "They are VASP's, all raised by 0.08 eV, which is our DFT code's difference from it on single points at a charge of −1, each with its own elements. That is because VASP's PAW files here are lighter."}, "values": {"host_band_gap_in_HSE06_eV": 0.88, "stable_charges": [0, -1, -2], "further_charges_may_be_stable": true, "transition_levels": [{"charges": "0/-1", "above_valence_band_eV": 0.23, "below_conduction_band_eV": 0.65}, {"charges": "-1/-2", "above_valence_band_eV": 0.79, "below_conduction_band_eV": 0.09}], "formation_energy_with_fermi_level_at_valence_band_top_eV": {"0": 2.31, "-1": 2.54, "-2": 3.32}, "formation_energy_with_fermi_level_in_mid_gap_eV": 2.1, "growth_for_these_energies": {"favours_the_defect": "most", "chemical_potentials_from_elements_at_0_K_eV": {"Pt": -1.32, "Ga": -0.28}, "in_equilibrium_with": ["solid PtSb₂ from the Materials Project", "solid PtGa₂ from the Materials Project"]}, "unpaired_electrons": {"0": 1, "-1": 0, "-2": 1}}, "bader_charges": {"method": "Bader's partition of r²SCAN+rVV10's density in our DFT code, on VASP's structures and spins, in units of e. They are usually much smaller than formal charges.", "by_the_cell's_charge": {"0": {"guest": -0.8, "atom_that_it_replaces": 0.37, "nearest_neighbours": [{"element": "Sb", "count": 4, "mean_charge": -0.05, "in_the_perfect_crystal": -0.37}]}, "−1": {"guest": -0.87, "atom_that_it_replaces": 0.37, "nearest_neighbours": [{"element": "Sb", "count": 4, "mean_charge": -0.06, "in_the_perfect_crystal": -0.37}]}, "−2": {"guest": -0.91, "atom_that_it_replaces": 0.37, "nearest_neighbours": [{"element": "Sb", "count": 4, "mean_charge": -0.08, "in_the_perfect_crystal": -0.37}]}}}, "second_code": {"method": "Our DFT code repeated the stable states in r²SCAN+rVV10 as single points on VASP's structures and spins, with its own PAW files and its own energies of the elements. It then searched each for a lower electronic state, with the spin free and the atoms held. The structures, the band edges, any change in a larger supercell and any hydrogen-like estimate are taken from the first calculation, so those aren't checked.", "levels_above_valence_band": {"(0/−1)": {"VASP_eV": 0.23, "dft_eV": 0.23, "difference_as_percent_of_the_gap": 0.0}, "(−1/−2)": {"VASP_eV": 0.79, "dft_eV": 0.79, "difference_as_percent_of_the_gap": 0.8}}, "formation_energy_from_the_elements_in_mid_gap": {"VASP_eV": 0.98, "dft_eV": 1.06, "difference_as_percent": 8.0}, "search_by_charge": {"0": "It found no state more than 0.05 eV lower.", "−1": "It found no state more than 0.05 eV lower.", "−2": "It found no state more than 0.05 eV lower."}}, "g0w0": {"method": "Our DFT code ran G₀W₀ from r²SCAN, without spin–orbit coupling, on the host's own cell, with a k-mesh of 4×4×4, and on the defect's closed shells, with the supercell's 54 sites and one k-point. A closed shell's quasiparticle gives the level with the atoms held, and our own code corrects that for the cell's size, taking its charge as a point. VASP's energy of the relaxation that follows is added where an electron leaves, and subtracted where one arrives. A level that takes several electrons at once is the mean of its steps. These levels weren't converged in the cell's size or checked against measurements, and a d or f level can depend strongly on the functional from which G₀W₀ starts.", "host's_gap_eV": 0.86, "levels": {"(−1/−2)": {"r²SCAN+rVV10's_level_as_percent_of_HSE06's_gap": 89, "G₀W₀'s_level_above_its_valence_band_eV": 0.83, "as_percent_of_its_gap": 97, "steps": [{"from_charge": -1, "to_charge": -2, "G₀W₀'s_level_with_the_atoms_held_eV": 1.08, "r²SCAN+rVV10's_relaxation_energy_eV": 0.1, "change_in_a_larger_supercell_eV": -0.15}]}}}}, "HSE06": {"method": {"name": "HSE06 supercell at one k-point, with the atoms relaxed from where r²SCAN+rVV10 left them after a search in PBEsol, and corrected for its size, with r²SCAN+rVV10's changes of energy in a larger supercell of 128 atoms at four k-points", "program": "Our DFT code, after the semilocal runs in VASP 6.6.1, with our own scripts for the search, the relaxations and the size correction", "known_error": "As it's run here, against 33 measured levels of 4d and 5d metals on a site (21 in Si or Ge), this method was 0.12 eV off on average, or 10% of the gap (32% at worst), and mostly too high, where guessing mid-gap is 26% off. Any that it didn't find in the gap (6) count as at its edge. That passed our mark. The tests of the method as it's run here weren't blind: the calculation, and our rules for which values count, were refined after results on those cases had been seen, though nothing was fitted to them."}, "values": {"host_band_gap_eV": 0.88, "stable_charges": [0, -1, -2], "further_charges_may_be_stable": true, "transition_levels": [{"charges": "0/-1", "above_valence_band_eV": 0.33, "below_conduction_band_eV": 0.55}, {"charges": "-1/-2", "above_valence_band_eV": 0.72, "below_conduction_band_eV": 0.16}], "capture_of_a_carrier": {"charge_before": 0, "captures": "electron", "zero_phonon_line_eV": 0.55, "relaxation_energy_eV": 0.16, "mean_phonon_energy_meV": 16, "huang_rhys_factor": 9.6, "classical_barrier_to_nonradiative_capture_eV": 0.25, "emission_peak_if_radiative_eV": 0.39, "emission_width_at_300_K_eV": 0.22}}}, "DD-RSH-CAM": {"method": {"name": "DD-RSH-CAM supercell at one k-point, with the atoms relaxed from where r²SCAN+rVV10 left them after a search in PBEsol, and corrected for its size, with r²SCAN+rVV10's changes of energy in a larger supercell of 128 atoms at four k-points", "program": "Our DFT code, after the semilocal runs in VASP 6.6.1, with our own scripts for the search, the relaxations and the size correction", "known_error": "As it's run here, against 31 measured levels of 4d and 5d metals on a site (21 in Si or Ge), this method was 0.17 eV off on average, or 13% of the gap (32% at worst), and mostly too high, where guessing mid-gap is 25% off. Any that it didn't find in the gap (6) count as at its edge. That passed our mark. It gave no value for 2 more. The tests of the method as it's run here weren't blind: the calculation, and our rules for which values count, were refined after results on those cases had been seen, though nothing was fitted to them."}, "values": {"host_band_gap_eV": 1.01, "stable_charges": [0, -1, -2], "further_charges_may_be_stable": true, "transition_levels": [{"charges": "0/-1", "above_valence_band_eV": 0.34, "below_conduction_band_eV": 0.67}, {"charges": "-1/-2", "above_valence_band_eV": 0.73, "below_conduction_band_eV": 0.28}], "capture_of_a_carrier": {"charge_before": 0, "captures": "electron", "zero_phonon_line_eV": 0.67, "relaxation_energy_eV": 0.15, "mean_phonon_energy_meV": 16, "huang_rhys_factor": 9.6, "classical_barrier_to_nonradiative_capture_eV": 0.44, "emission_peak_if_radiative_eV": 0.52, "emission_width_at_300_K_eV": 0.21}}}}, "agreement": "The functionals r²SCAN+rVV10, HSE06 and DD-RSH-CAM agree that this defect can turn negative (an acceptor level), and that it is stable at a charge of 0, −1 and −2. A level counts here however deep it is, and needn't dope the crystal. Further charges may be stable in each. Of the levels that can be compared, (−1/−2) differs most: r²SCAN+rVV10, HSE06 and DD-RSH-CAM put it 90%, 82% and 72% of the way up their gaps, and differ by 18% of the gap. These results aren't independent: the hybrids start from r²SCAN+rVV10's structures and spins, or from each other's, and try no other charge, and r²SCAN+rVV10 takes HSE06's band edges.", "formation_energy_from_the_elements_in_mid_gap": {"about": "The guest comes from its element at 0 K, and any atom that it replaces returns to its own, so no compound limits their chemical potentials. The Fermi level is in the middle of HSE06's gap, and each method has its own lowest charge there. The elements have r²SCAN's structures and magnetic orders in each method, but for weak moments and moves worth under 0.05 eV, and any change that r²SCAN found in a larger supercell is added in each. Unless it's noted otherwise, the r²SCAN and rev-vdW-DF2 values are VASP's, shifted by our DFT code's difference from it on single points in r²SCAN. The HSE06 value comes from the same code and supercells as its levels, with no dispersion forces. The rev-vdW-DF2 value comes from single points in VASP on r²SCAN's structures and spins, at each charge within 0.5 eV of the lowest in r²SCAN. HSE06's and rev-vdW-DF2's formation energies haven't been checked against measurements. HSE06's value rests on elemental Pt, and a hybrid is poorly suited to a metal with partly filled d bands.", "r²SCAN+rVV10": {"program": "VASP, shifted towards our DFT code", "charge": -1, "energy_eV": 1.06}, "HSE06": {"program": "our DFT code", "charge": -1, "energy_eV": 0.93, "by_charge_with_fermi_level_at_valence_band_top_eV": {"0": 1.04, "−1": 1.37, "−2": 2.09}}, "rev-vdW-DF2": {"program": "VASP, shifted towards our DFT code", "charge": -1, "energy_eV": 0.84}, "agreement": {"on_the_sign": "they agree", "spread_eV": 0.22, "spread_as_percent_of_the_mean_size": 23}}, "explaining_quantities": {"about": "These are for the first supercell, and the charges that came out stable, except those whose energy is only an estimate. Each functional relaxes from the last one's structure, and stops once it's predicted to gain under 8 meV more (16 in r²SCAN, after its first step), so distances may be a few hundredths of an Å off its own minimum, or still the last one's. One k-point can split bonds that should be equal, by as much as 6% for a soft centre in a narrow gap, and so a splitting of that size doesn't show a real distortion. A guest's move off its site may be false too. Orbitals are Kohn–Sham ones at the supercell's one k-point, which misses the band edges, and count from that functional's own valence-band top with no correction for the cell's charge, so they aren't transition levels. The nearest atoms needn't all be bonded.", "host_band_edges_on_r²SCAN+rVV10's_structure_with_the_mean_potentials_aligned": {"r²SCAN+rVV10": {"valence_band_top_eV": 0.0, "conduction_band_bottom_eV": 0.5}, "HSE06": {"valence_band_top_eV": -0.2, "conduction_band_bottom_eV": 0.67}}, "host_static_permittivity_in_r²SCAN_principal_values": [16.3, 16.3, 16.3], "r²SCAN+rVV10": {"moments_and_shares": "within VASP's atomic spheres", "nearest_atoms_of_the_replaced_atom_Å": {"Sb": [2.64, 2.64, 2.64, 2.64]}, "by_charge": {"0": {"nearest_atoms_Å": {"Sb": [2.56, 2.56, 2.59, 2.59]}, "guest_off_its_site_Å": 0.1, "largest_move_of_a_host_atom_Å": 0.14, "the_cell's_moment_μB": 1, "moment_on_the_guest_μB": 0.25, "highest_filled_orbital": {"eV": -0.04, "percent_on_the_guest": 31}, "lowest_empty_orbital": {"eV": 0.22, "percent_on_the_guest": 36}}, "-1": {"nearest_atoms_Å": {"Sb": [2.55, 2.55, 2.56, 2.56]}, "guest_off_its_site_Å": 0.05, "largest_move_of_a_host_atom_Å": 0.18, "the_cell's_moment_μB": 0, "highest_filled_orbital": {"eV": 0.05, "percent_on_the_guest": 35}, "lowest_empty_orbital": {"eV": 0.59, "percent_on_the_guest": 30}}, "-2": {"nearest_atoms_Å": {"Sb": [2.54, 2.54, 2.55, 2.55]}, "guest_off_its_site_Å": 0.04, "largest_move_of_a_host_atom_Å": 0.13, "the_cell's_moment_μB": 1, "moment_on_the_guest_μB": 0.23, "highest_filled_orbital": {"eV": 0.46, "percent_on_the_guest": 28}, "lowest_empty_orbital": {"eV": 0.8, "percent_on_the_guest": 36}}}}, "HSE06": {"moments_and_shares": "Hirshfeld's and Voronoi's, in our DFT code", "nearest_atoms_of_the_replaced_atom_Å": {"Sb": [2.64, 2.64, 2.64, 2.64]}, "by_charge": {"0": {"nearest_atoms_Å": {"Sb": [2.56, 2.56, 2.59, 2.59]}, "guest_off_its_site_Å": 0.12, "largest_move_of_a_host_atom_Å": 0.15, "the_cell's_moment_μB": 1, "moment_on_the_guest_μB": 0.31, "highest_filled_orbital": {"eV": -0.11, "percent_on_the_guest": 20}, "lowest_empty_orbital": {"eV": 0.51, "percent_on_the_guest": 26}}, "-1": {"nearest_atoms_Å": {"Sb": [2.55, 2.55, 2.55, 2.56]}, "guest_off_its_site_Å": 0.06, "largest_move_of_a_host_atom_Å": 0.2, "the_cell's_moment_μB": 0, "highest_filled_orbital": {"eV": -0.05, "percent_on_the_guest": 22}, "lowest_empty_orbital": {"eV": 0.87, "percent_on_the_guest": 24}}, "-2": {"no_atom_moved_in_this_functional": true, "nearest_atoms_Å": {"Sb": [2.54, 2.54, 2.55, 2.55]}, "guest_off_its_site_Å": 0.04, "largest_move_of_a_host_atom_Å": 0.13, "the_cell's_moment_μB": 1, "moment_on_the_guest_μB": 0.31, "highest_filled_orbital": {"eV": 0.41, "percent_on_the_guest": 19}, "lowest_empty_orbital": {"eV": 1.13, "percent_on_the_guest": 28}}}}, "DD-RSH-CAM": {"moments_and_shares": "Hirshfeld's and Voronoi's, in our DFT code", "nearest_atoms_of_the_replaced_atom_Å": {"Sb": [2.64, 2.64, 2.64, 2.64]}, "by_charge": {"0": {"nearest_atoms_Å": {"Sb": [2.54, 2.55, 2.57, 2.57]}, "guest_off_its_site_Å": 0.11, "largest_move_of_a_host_atom_Å": 0.16, "the_cell's_moment_μB": 1, "moment_on_the_guest_μB": 0.31, "highest_filled_orbital": {"eV": -0.08, "percent_on_the_guest": 19}, "lowest_empty_orbital": {"eV": 0.51, "percent_on_the_guest": 24}}, "-1": {"nearest_atoms_Å": {"Sb": [2.54, 2.54, 2.54, 2.55]}, "guest_off_its_site_Å": 0.05, "largest_move_of_a_host_atom_Å": 0.21, "the_cell's_moment_μB": 0, "highest_filled_orbital": {"eV": -0.04, "percent_on_the_guest": 20}, "lowest_empty_orbital": {"eV": 0.87, "percent_on_the_guest": 22}}, "-2": {"nearest_atoms_Å": {"Sb": [2.53, 2.53, 2.54, 2.54]}, "guest_off_its_site_Å": 0.04, "largest_move_of_a_host_atom_Å": 0.15, "the_cell's_moment_μB": 1, "moment_on_the_guest_μB": 0.29, "highest_filled_orbital": {"eV": 0.42, "percent_on_the_guest": 18}, "lowest_empty_orbital": {"eV": 1.11, "percent_on_the_guest": 26}}}}}, "structure": {"host": {"relaxed_in": "r²SCAN+rVV10", "relaxed_by": "our DFT code", "cell": {"a": 6.105}, "sites": [["Ga", "4a", 0, 0, 0], ["Sb", "4c", 0.25, 0.25, 0.25]], "starting_structure": "a calculated one from the Materials Project"}, "defect_in_r²SCAN+rVV10": {"supercell_vectors_Å": [[9.157, 0.0, -9.157], [0.0, 9.157, -9.157], [9.157, 9.157, 0.0]], "the_16_nearest_atoms_from_the_guest_by_charge_Å": {"0": [["Sb", 1.54, 1.31, 1.56], ["Sb", -1.55, 1.29, -1.57], ["Sb", -1.46, -1.58, 1.44], ["Sb", 1.43, -1.58, -1.47], ["Ga", 3.04, 2.92, 0.04], ["Ga", -3.05, 2.92, -0.04], ["Ga", 0.04, 2.93, 3.05], ["Ga", -0.05, 2.92, -3.05], ["Ga", 3.02, -0.06, -3.03], ["Ga", -3.03, -0.06, 3.02], ["Ga", 3.02, -3.11, -0.01], ["Ga", -0.01, -3.12, 3.04], ["Ga", -3.04, -3.12, 0.0], ["Ga", 3.08, -0.1, 3.09], ["Ga", 0.0, -3.13, -3.05], ["Ga", -3.1, -0.1, -3.11]], "-1": [["Sb", -1.47, 1.44, -1.5], ["Sb", 1.48, 1.43, 1.51], ["Sb", -1.38, -1.61, 1.43], ["Sb", 1.4, -1.61, -1.41], ["Ga", 2.97, -0.03, -2.96], ["Ga", -2.95, -0.03, 2.98], ["Ga", -3.02, 3.03, -0.05], ["Ga", -3.02, 0.02, -3.03], ["Ga", 3.04, 3.01, 0.07], ["Ga", -0.04, 3.04, -3.03], ["Ga", 0.07, 3.03, 3.05], ["Ga", 3.03, 0.02, 3.05], ["Ga", -3.01, -3.1, 0.03], ["Ga", 3.04, -3.09, 0.01], ["Ga", 0.02, -3.11, -3.04], ["Ga", 0.01, -3.11, 3.06]], "-2": [["Sb", 1.48, 1.44, 1.49], ["Sb", -1.47, 1.45, -1.49], ["Sb", -1.42, -1.54, 1.45], ["Sb", 1.44, -1.54, -1.44], ["Ga", -2.99, -0.07, 3.01], ["Ga", 3.01, -0.07, -3.0], ["Ga", -3.02, 3.01, -0.06], ["Ga", 3.03, 3.0, 0.07], ["Ga", -3.01, 0.03, -3.03], ["Ga", 0.07, 3.01, 3.04], ["Ga", -0.05, 3.02, -3.03], ["Ga", 3.03, 0.03, 3.03], ["Ga", -3.01, -3.08, 0.05], ["Ga", 0.06, -3.08, -3.03], ["Ga", -0.02, -3.08, 3.04], ["Ga", 3.04, -3.07, -0.04]]}}}, "notes": {"on all the methods": ["Charges from +3 to −3 were calculated, in a supercell of 54 atoms whose images lie 12.9 Å apart. There, at one mean-value k-point, away from Γ, VASP relaxed 53 defect structures with PBEsol, and then, with r²SCAN+rVV10, the best at each charge that the defect held. A relaxation stops, often at its first step in the second functional, once it is predicted to gain under 4 meV more in the first or 8 meV in the second (16 after its first step), and that gain is counted. One that runs out of steps may have up to 50 meV left. The size correction (after Kumagai and Oba) uses a static permittivity of 16.3. Across a direct gap of only 0.53 eV that permittivity may be too large, and so the correction too small. Of the structures in PBEsol, 28 began from random distortions, at charges of +1, 0, −1, −2 and −3. Where PBEsol left other forms near the best there, the lowest few were relaxed in r²SCAN+rVV10 too. That stage found no clearly lower state that is counted.", "Only the nearest neighbours are listed, so longer bonds may be left out.", "Every value leaves out spin–orbit coupling, which in r²SCAN+rVV10 narrows the host's gap by 0.22 eV (42%). It is strong in the 5d shell of Pt, so any level or spin that involves that shell is less sure.", "The host was relaxed with its symmetry kept. On a coarser k-mesh that both codes took, VASP's gap with the supercell's PAW files differs from our DFT code's in HSE06 by +0.007 eV (+0.8%), and in DD-RSH-CAM by +0.060 eV (+5.9%). The conduction-band bottom is set by our DFT code's gap, so depths below it from VASP's cells would change by as much against VASP's own.", "DD-RSH-CAM's share of exact exchange comes from the electronic permittivity in r²SCAN, and wasn't made self-consistent. Fitted to the screening in the random-phase approximation on r²SCAN's bands, its inverse range is 1.16 Å⁻¹.", "The search can still miss a lower structure. In 91 settled defects of a random sample, twelve further random starting structures at each charge that they held lowered the least energy at some Fermi level by over 0.1 eV in 11, in r²SCAN's first supercell. The median of those falls was 0.4 eV (17% of the gap), and the largest 1.9 eV. Counting unstable charges too, 27 of 424 states fell by over 0.1 eV. This record's values include no such further random structures.", "To scale any error here, 0.1 eV is 11% of this crystal's gap in HSE06. The tests and other runs of ours that the methods' notes cite mostly used earlier builds of the programs."], "on r²SCAN+rVV10": ["Aligned by the mean electrostatic potential, HSE06's valence-band top lies 0.20 eV below r²SCAN+rVV10's, and its conduction-band bottom 0.18 eV above r²SCAN+rVV10's, whose gap is 0.50 eV with the supercell's settings. Unless it is said below, a deep level stays put while those edges move, so its depth changes by that edge's shift.", "With r²SCAN+rVV10, VASP also relaxed the states that are stable or nearly so in a larger supercell, of 128 atoms whose images lie 17.3 Å apart, and corrected them likewise. That changed their energies by +0.21 eV at +1, +0.27 eV at 0, +0.31 eV at −1 and +0.15 eV at −2. In that cell they and the perfect crystal were last relaxed with four k-points in place of one, which by itself changed their energies by up to 0.10 eV, except that a state with a trapped or a widely spread carrier kept one, and takes that change from a state without it. The results include those changes, while the structures and the relaxation that follows a capture are the first cell's. Any other charge takes the change of the nearest one that was repeated. Counting from the valence-band top, the first cell alone gave (0/−1) at 0.20 eV. A still larger cell might move (−1/−2) and the formation energy by up to as much again, either way.", "At a charge of 0 the hole has a wide orbital made of the band's own states, so that hole's energy is counted from the valence-band top, and moves with it from r²SCAN to HSE06.", "At a charge of 0, with one unpaired electron and 39% of the atoms' spin on one Pt, it has 4 Sb at 2.56 to 2.59 Å, where Ga had 4 Sb at 2.64 Å. At a charge of −1, it has 4 Sb at 2.56 Å, where Ga had 4 Sb at 2.64 Å. At a charge of −2, with one unpaired electron and 36% of the atoms' spin on one Pt, it has 4 Sb at 2.55 Å, where Ga had 4 Sb at 2.64 Å.", "The following capture's numbers are only for information, and aren't settled, since a carrier has a wide orbital, which so small a cell confines. At a charge of 0 the defect can capture an electron from the conduction-band bottom, which frees 0.65 eV. The atoms then move, by 4.0 amu^½ Å in mass-weighted distance, and give 0.14 eV to phonons, so the emission peaks at 0.51 eV. By the forces that set off that motion, the phonons' mean energy is 17 meV, and so the Huang–Rhys factor is 8.6. That makes the band 0.11 eV wide at half its height in the cold, and 0.21 eV at 300 K. The two states' parabolas cross 0.45 eV up, which is the classical barrier to capture without light. Any error in HSE06's gap passes into these energies.", "Where Pt has a partly filled d or f shell, its levels are less sure, since r²SCAN misplaces such a shell. That near the conduction-band bottom, and at so high a charge, (−1/−2) may not lie in the gap at all, given the error of the correction for the cell's size.", "These further numbers aren't settled. A state at a charge of +1 isn't counted, since a carrier is too loosely held for this method to be trusted on its energy. If it is counted, then by r²SCAN+rVV10's own states, at +1, 0, −1, −2 and −3, (+1/0) lies 0.01 eV above the valence-band top. A carrier in a wide orbital is counted from its band edge there, and moves with it from r²SCAN to HSE06. The energy of so spread a hole depends on the cell. At its one k-point, the perfect crystal's highest filled level lies 0.14 eV below the valence-band top.", "These numbers aren't settled, and are only for information. With the Fermi level at the valence-band top, the formation energy came out at 4.62 eV at a charge of −3.", "The level (−1/−2) lies inside r²SCAN's own conduction band, and would leave the gap if it moved with that edge to HSE06's.", "The chemical potentials rest on energies at 0 K in r²SCAN+rVV10, by our DFT code, of the elements, the host and any competing phases, each relaxed within its symmetry and searched for lower magnetic states in small cells. Those phases were picked from lists of known and predicted crystals by earlier calculations and learned potentials' estimates, so one may have been missed. Unmeasured cells that seem to be only the host with a little of the guest weren't counted."], "on HSE06": ["Our DFT code then relaxed the perfect cell and six of the defect's structures in HSE06, on the same lattice but without dispersion forces. The perfect cell's atoms hardly moved. The valence-band top is the perfect cell's highest level, moved by HSE06's step from its k-point to the true top, and the gap of 0.9 eV is HSE06's by our DFT code.", "At each structure's end our DFT code searched for a lower electronic state, with the net spin free. The atoms were held in that search, so it can miss a state that is lower only once they have moved. For the states that count it found none more than 0.03 eV lower.", "With r²SCAN+rVV10, VASP also relaxed the states that are stable or nearly so in a larger supercell, of 128 atoms whose images lie 17.3 Å apart, and corrected them likewise. That changed their energies by +0.21 eV at +1, +0.27 eV at 0, +0.31 eV at −1 and +0.15 eV at −2. In that cell they and the perfect crystal were last relaxed with four k-points in place of one, which by itself changed their energies by up to 0.10 eV, except that a state with a trapped or a widely spread carrier kept one, and takes that change from a state without it. HSE06 wasn't run in that cell, and its energies at those charges are given the same changes. A still larger cell might move a level by up to as much again, either way. Any other charge takes the change of the nearest one that was repeated.", "As the Fermi level rises through the gap, the defect's charge goes from 0 to −1, then −2. (0/−1) lies 0.33 eV above the valence-band top and 0.55 eV below the conduction-band bottom. (−1/−2) lies 0.72 eV above the valence-band top and 0.16 eV below the conduction-band bottom. No positive state was found to be stable in the gap.", "Counting from the valence-band top, the study from r²SCAN+rVV10's energies, in the same gap, has (0/−1) at 0.23 eV; (−1/−2) at 0.79 eV.", "At a charge of 0, with one unpaired electron and 30% of the atoms' spin on one Pt, it has 4 Sb at 2.56 to 2.59 Å, where Ga had 4 Sb at 2.64 Å. At a charge of −1, it has 4 Sb at 2.55 Å, where Ga had 4 Sb at 2.64 Å. At a charge of −2, with one unpaired electron and 59% of the atoms' spin on one Pt and two Sb, it has 4 Sb at 2.55 Å, where Ga had 4 Sb at 2.64 Å.", "The defect's own relaxation in HSE06 gained 0.01 eV at 0, 0.01 eV at −1, 0.00 eV at −2 and 0.01 eV at −3.", "At a charge of 0 the defect can capture an electron from the conduction-band bottom, which frees 0.55 eV. The atoms then move, by 4.1 amu^½ Å in mass-weighted distance, and give 0.16 eV to phonons, so the emission peaks at 0.39 eV. By the forces that set off that motion, the phonons' mean energy is 16 meV, and so the Huang–Rhys factor is 9.6. That makes the band 0.12 eV wide at half its height in the cold, and 0.22 eV at 300 K. The two states' parabolas cross 0.25 eV up, which is the classical barrier to capture without light. Any error in HSE06's gap passes into these energies. Stiff modes rule the phonons' mean energy, so the Huang–Rhys factor is a lower bound. This isn't the light of a transition within Pt's own d or f shells, which wasn't calculated. This hybrid's light, as it's calculated here, wasn't checked against measurement. This capture's relaxation rests on one k-point in the first supercell, and has no usable check on more. ", "Where Pt has a partly filled d or f shell, its levels are less sure, since its starting structures and spins come from semilocal functionals, and a hybrid too can misplace such a shell. That near the conduction-band bottom, and at so high a charge, (−1/−2) may not lie in the gap at all, given the error of the correction for the cell's size.", "These further numbers aren't settled. A state at a charge of +1 isn't counted, since a carrier is held only weakly or loosely, and a distortion that wasn't calculated might trap it. If it is counted, then by HSE06's own states, at +1, 0, −1, −2 and −3, (+1/0) lies 0.13 eV above the valence-band top."], "on DD-RSH-CAM": ["Our DFT code then relaxed the perfect cell and six of the defect's structures in DD-RSH-CAM, on the same lattice but without dispersion forces. The perfect cell's atoms hardly moved. The valence-band top is the perfect cell's highest level, moved by DD-RSH-CAM's step from its k-point to the true top, and the gap of 1.0 eV is DD-RSH-CAM's by our DFT code. DD-RSH-CAM's share of exact exchange falls from 100% at short range to 7% at long range, which is the inverse of the crystal's electronic permittivity, and is half way between at 0.4 Å.", "At each structure's end our DFT code searched for a lower electronic state, with the net spin free. The atoms were held in that search, so it can miss a state that is lower only once they have moved. For the states that count it found none more than 0.03 eV lower.", "With r²SCAN+rVV10, VASP also relaxed the states that are stable or nearly so in a larger supercell, of 128 atoms whose images lie 17.3 Å apart, and corrected them likewise. That changed their energies by +0.21 eV at +1, +0.27 eV at 0, +0.31 eV at −1 and +0.15 eV at −2. In that cell they and the perfect crystal were last relaxed with four k-points in place of one, which by itself changed their energies by up to 0.10 eV, except that a state with a trapped or a widely spread carrier kept one, and takes that change from a state without it. DD-RSH-CAM wasn't run in that cell, and its energies at those charges are given the same changes. A still larger cell might move a level by up to as much again, either way. Any other charge takes the change of the nearest one that was repeated.", "As the Fermi level rises through the gap, the defect's charge goes from 0 to −1, then −2. (0/−1) lies 0.34 eV above the valence-band top and 0.67 eV below the conduction-band bottom. (−1/−2) lies 0.73 eV above the valence-band top and 0.28 eV below the conduction-band bottom. No positive state was found to be stable in the gap.", "Counting from the valence-band top, the study from r²SCAN+rVV10's energies, in HSE06's gap of 0.9 eV, has (0/−1) at 0.23 eV; (−1/−2) at 0.79 eV. That puts (0/−1) 0.65 eV and (−1/−2) 0.09 eV below HSE06's conduction-band bottom.", "At a charge of 0, with one unpaired electron, it has 4 Sb at 2.54 to 2.57 Å, where Ga had 4 Sb at 2.64 Å. At a charge of −1, it has 4 Sb at 2.54 Å, where Ga had 4 Sb at 2.64 Å. At a charge of −2, with one unpaired electron and 58% of the atoms' spin on one Pt and two Sb, it has 4 Sb at 2.53 Å, where Ga had 4 Sb at 2.64 Å.", "The defect's own relaxation in DD-RSH-CAM gained 0.01 eV at 0, 0.01 eV at −1, 0.00 eV at −2 and 0.00 eV at −3.", "At a charge of 0 the defect can capture an electron from the conduction-band bottom, which frees 0.67 eV. The atoms then move, by 4.3 amu^½ Å in mass-weighted distance, and give 0.15 eV to phonons, so the emission peaks at 0.52 eV. By the forces that set off that motion, the phonons' mean energy is 16 meV, and so the Huang–Rhys factor is 9.6. That makes the band 0.12 eV wide at half its height in the cold, and 0.21 eV at 300 K. The two states' parabolas cross 0.44 eV up, which is the classical barrier to capture without light. Any error in DD-RSH-CAM's gap passes into these energies. Stiff modes rule the phonons' mean energy, so the Huang–Rhys factor is a lower bound. This isn't the light of a transition within Pt's own d or f shells, which wasn't calculated. This hybrid's light, as it's calculated here, wasn't checked against measurement. This capture's relaxation rests on one k-point in the first supercell, and has no usable check on more. ", "Where Pt has a partly filled d or f shell, its levels are less sure, since its starting structures and spins come from semilocal functionals, and a hybrid too can misplace such a shell. That near the conduction-band bottom, and at so high a charge, (−1/−2) may not lie in the gap at all, given the error of the correction for the cell's size.", "These further numbers aren't settled. A state at a charge of +1 isn't counted, since a carrier is held only weakly or loosely, and a distortion that wasn't calculated might trap it. If it is counted, then by DD-RSH-CAM's own states, at +1, 0, −1, −2 and −3, (+1/0) lies 0.16 eV above the valence-band top."]}, "run_times": ["HSE06 single point, with a search for lower states, in our DFT code, 2 runs (54 atoms): 136 to 240 s each on 8 vCPUs (AMD EPYC).", "HSE06 relaxation, with a search for lower states, in our DFT code, 7 runs (54 atoms): 293 to 2,337 s each on 8 vCPUs (AMD EPYC, Intel Xeon).", "HSE06 band edges of the host in our DFT code (2 atoms): 5 s on 16 vCPUs (Intel Xeon).", "DD-RSH-CAM single point, with a search for lower states, in our DFT code, 2 runs (54 atoms): 286 to 767 s each on 8 vCPUs (AMD EPYC, Intel Xeon).", "DD-RSH-CAM relaxation, with a search for lower states, in our DFT code, 7 runs (54 atoms): 161 to 2,109 s each on 8 vCPUs (AMD EPYC, Intel Xeon).", "DD-RSH-CAM band edges of the host in our DFT code (2 atoms): 6 s on 16 vCPUs (Intel Xeon).", "HSE06 single point of a reference in our DFT code, 2 runs (1 to 4 atoms): 9 to 31 s each on 8 vCPUs (AMD EPYC).", "r²SCAN+rVV10 single point, with a search for lower states, in our DFT code, 4 runs (54 atoms): 60 to 482 s each on 8 vCPUs (AMD EPYC, Intel Xeon).", "r²SCAN+rVV10 single point of a reference in our DFT code, 2 runs (1 to 4 atoms): 4 to 17 s each on 8 vCPUs (AMD EPYC, Intel Xeon).", "G₀W₀ of the host in our DFT code (2 atoms): 17 s on 16 vCPUs (Intel Xeon).", "G₀W₀ of a doped supercell in our DFT code (54 atoms): 241 s on 16 vCPUs (Intel Xeon)."]}